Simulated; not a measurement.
{"formula": "C5H10ClN3", "space_group": "P2_1/c", "property": "refractive index and optical absorption", "method": {"name": "r²SCAN+rVV10 by independent particles, moved to HSE06's gap, without excitons, local fields, phonons or spin–orbit coupling", "program": "dft", "known_error": "In our tests on three crystals of molecules or rare-gas atoms the refractive index was 6 to 9% too high, partly because their relaxed cells are denser than the measured ones."}, "notes": ["Local fields, which are strong in a molecule or a molecular ion, would lower the index most along its bonds, and can halve the birefringence.", "The onsets rest on HSE06's gap, which is too narrow in such crystals, and leave out excitons, which lower a real edge and so take back much of that error, or reverse it. In our two tests, that gap lay 0.3 and 0.4 eV above the measured edge of absorption.", "The remaining notes are on the crystal's structure and ground state.", "In a crystal of molecules, the gap in r²SCAN+rVV10 was typically 35 to 45% narrower than by G₀W₀ in our tests."], "structure": {"cell": {"a": 4.503, "b": 9.112, "c": 17.648, "beta": 104.69}, "sites": [["C", "4e", 0.0627, 0.0507, 0.359], ["C", "4e", 0.1022, 0.2277, 0.4682], ["C", "4e", 0.11, 0.6303, 0.0921], ["C", "4e", 0.1179, 0.0932, 0.2892], ["C", "4e", 0.3438, 0.6175, 0.8258], ["H", "4e", 0.0445, 0.1877, 0.2526], ["H", "4e", 0.0795, 0.129, 0.0574], ["H", "4e", 0.1487, 0.7222, 0.9464], ["H", "4e", 0.2033, 0.1868, 0.9393], ["H", "4e", 0.226, 0.5515, 0.0626], ["H", "4e", 0.2463, 0.6369, 0.5135], ["H", "4e", 0.2873, 0.1641, 0.506], ["H", "4e", 0.2884, 0.6988, 0.1292], ["H", "4e", 0.373, 0.5159, 0.7193], ["H", "4e", 0.4736, 0.7169, 0.8249], ["N", "4e", 0.0686, 0.6993, 0.4805], ["N", "4e", 0.2061, 0.5819, 0.8814], ["N", "4e", 0.2954, 0.5147, 0.7693], ["Cl", "4e", 0.4946, 0.0122, 0.1112]], "relaxed_in": "r²SCAN+rVV10", "starting_structure": "a measured one from the Crystallography Open Database"}, "values": {"refractive_index_at_long_wavelengths": 1.66, "electronic_permittivity": 2.76, "refractive_index_at_589_nm": 1.68, "refractive_index_at_589_nm_by_polarisation": {"at 33° from a": 1.6, "along b": 1.7, "at 19° from c": 1.75}, "birefringence_at_long_wavelengths": 0.137, "birefringence_at_589_nm": 0.147, "abbe_number": 42, "onset_of_direct_absorption_at_1_per_μm_eV": 5.97, "onset_above_band_gap_eV": 0.42, "onset_of_direct_absorption_at_10_per_μm_eV": 6.02, "direct_absorption_at_589_nm_per_μm": 0, "efficiency_of_an_ideal_solar_cell_0.5_μm_thick_by_direct_absorption_percent": 0.0}, "ground_state": {"method": "r²SCAN+rVV10", "program": "dft", "energy_above_hull_meV_per_atom": 127, "magnetic_order": "none"}, "notes_on_the_results": {"notes": ["Every transition is moved up by 0.91 eV, which makes the least direct gap 5.97 eV, as in HSE06. The band gap in HSE06 is 5.55 eV, and without phonons nothing is absorbed between the two.", "The transition across r²SCAN+rVV10's least direct gap, at Γ, is forbidden or nearly so: its Kane energy 2|p|²/m is under 0.01 eV. The first transition at that point whose mean Kane energy is 1 eV or more lies 0.05 eV higher. But absorption is strong just above that gap, so the transition across the least direct gap doesn't describe the edge.", "The polarisations' onsets lie close together: their spread, from where one reaches 1 per μm to where all do, is 0.07 eV.", "Up to 13 eV, the mean ε₂, smoothed by 0.1 eV, has peaks of 2.9 at 6.3 eV, 2.4 at 7.8 eV, 2.3 at 10.5 eV and 2.8 at 12.0 eV."]}, "run_times": {"this_property": ["HSE06 single point with band energies (76 atoms, 8 k-points, bands at 5 k-points): 30 s on 16 vCPUs (Intel Xeon).", "r²SCAN+rVV10 single point with independent-particle optics (76 atoms, 30 k-points, 279 bands, k·p interpolation between the k-points): 53 s on 16 vCPUs (AMD EPYC).", "r²SCAN+rVV10 single point with independent-particle optics (76 atoms, 30 k-points, 1 k-point for the optics, 120 empty bands): 43 s on 16 vCPUs (AMD EPYC).", "Together these used 34 vCPU-minutes."]}}